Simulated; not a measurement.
{"formula": "Pt2SnSe3", "space_group": "P-3m1", "property": "plasma frequency and Fermi velocity", "method": {"name": "r²SCAN", "program": "The DFT code and BoltzTraP2 26.3.1", "known_error": "In our tests on 28 metals, its plasma frequencies missed the measured ones by 13% in the median and were mostly too high, most of all in the magnets Fe and FeSn, at 1.7 and 2.6 times the measured."}, "notes": ["BoltzTraP2 interpolated the bands from 1757 irreducible k-points. The sums over the Fermi surface are at 300 K, without spin–orbit coupling. The plasma frequency is Drude's, unscreened. All electrons are taken to have one mean free path λ, which isn't calculated. Correlations that make electrons heavier are left out."], "values": {"plasma_frequency_eV": 3.67, "rms_fermi_velocity_1e5_m_per_s": 4.73, "resistivity_times_mean_free_path_1e-16_ohm_m2": 19.2, "lowest_plasma_frequency_eV": 3.21, "highest_plasma_frequency_eV": 3.88, "resistivity_times_mean_free_path_along_best_axis_1e-16_ohm_m2": 17.5, "resistivity_times_mean_free_path_along_worst_axis_1e-16_ohm_m2": 24.0}, "structure": {"cell": {"a": 7.592, "c": 5.191}, "sites": [["Pt", "1a", 0, 0, 0], ["Pt", "3e", 0.5, 0, 0], ["Sn", "2d", "1/3", "2/3", 0.3341], ["Se", "6i", 0.1725, 0.8275, 0.7579]], "relaxed_in": "r²SCAN", "starting_structure": "a calculated one from the Alexandria database"}, "ground_state": {"method": "r²SCAN", "program": "dft", "energy_above_hull_meV_per_atom": 121, "magnetic_order": "none"}, "notes_on_the_results": {"notes": ["The plasma frequency is 3.88 eV in the ab plane and 3.21 along c, with a root mean square of 3.67. On their own k-mesh, these sums have 0.50 states per eV and atom at the Fermi level.", "The resistivity times λ is 17.5 × 10⁻¹⁶ Ω m² in the ab plane and 24.0 along c, with a harmonic mean of 19.2."]}, "run_times": {"this_property": ["r²SCAN single point with band energies, 10 runs (12 atoms, 243 k-points): from 11 s (bands at 44 k-points) to 62 s (bands at 879 k-points) on 16 vCPUs (Intel Xeon), summing to 7.2 min.", "BoltzTraP2, band interpolation and Boltzmann transport, 5 runs (12 atoms): from 2 s (4 bands, 44 irreducible k-points) to 17 s (5 bands, 1,757 irreducible k-points) on 4 vCPUs (AMD EPYC), summing to 32 s.", "Together these used 2.0 vCPU-hours."]}}